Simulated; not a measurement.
{"material": "amorphous Co₆₂Zr₁₇Fe₁₄Ni₇", "nominal_atomic_percent": {"Co": 62.0, "Fe": 14.0, "Ni": 7.0, "Zr": 17.0}, "how_its_cells_were_made": "The learned potential PET-OMat-S 1.0 cooled 4 melts of about 100 atoms (starting temperature 1600 to 1900 K) at 13 to 15 K/ps, with its pressure corrected to DFT's, to 45% of their starting temperature, and then to 300 K in a few ps. VASP, in r²SCAN at one k-point, with collinear spin from a ferromagnetic start, then relaxed each glass's atoms and volume at 0 K. So fast a quench leaves more disorder than a real glass has, and the composition may really crystallise or unmix.", "cell": "Number 1 of 4. One cell's values scatter about the glass's.", "atoms_in_the_cell": {"Co": 62, "Fe": 14, "Ni": 7, "Zr": 17}, "structure": {"method": "A learned potential's quench, relaxed in r²SCAN by VASP.", "cubic_cell_side_angstrom": 10.897, "positions_angstrom": {"Co": [[7.05, 6.1, 8.49], [4.8, 7.89, 9.55], [8.34, 8.71, 3.16], [6.66, 3.88, 7.77], [0.54, 1.33, 7.69], [5.13, 2.54, 9.43], [6.29, 1.25, 3.01], [7.72, 10.66, 10.39], [4.96, 5.68, 4.27], [3.67, 7.64, 3.5], [6.21, 8.12, 7.48], [7.8, 10.77, 1.87], [3.02, 9.36, 1.78], [6.35, 1.46, 0.32], [5.3, 10.07, 6.32], [6.9, 3.15, 1.89], [9.08, 3.75, 1.79], [3.38, 4.15, 9.35], [1.26, 3.92, 4.15], [3.6, 8.27, 7.55], [5.32, 9.73, 0.52], [3.33, 4.25, 5.1], [4.89, 3.34, 3.0], [3.95, 3.2, 7.27], [10.49, 2.87, 6.07], [4.36, 3.5, 0.56], [2.54, 6.2, 8.45], [1.24, 8.15, 6.35], [1.7, 7.27, 1.93], [7.38, 4.85, 3.6], [10.49, 7.8, 2.78], [2.3, 10.89, 3.34], [6.53, 0.78, 5.28], [5.07, 7.83, 5.44], [3.4, 0.69, 6.95], [10.66, 9.86, 7.41], [4.79, 7.51, 1.46], [9.5, 0.78, 8.91], [2.9, 6.64, 5.51], [8.72, 2.1, 0.14], [2.14, 10.01, 7.81], [8.93, 6.58, 9.93], [0.08, 2.47, 1.9], [2.9, 7.57, 0.03], [1.28, 10.71, 5.62], [0.81, 1.68, 4.27], [7.01, 8.48, 1.3], [1.76, 5.52, 10.68], [3.26, 9.43, 5.43], [10.81, 6.98, 0.38], [9.97, 0.18, 0.43], [6.51, 7.17, 3.4], [9.96, 0.6, 5.8], [0.81, 9.21, 0.73], [0.01, 5.72, 8.95], [8.28, 10.6, 4.4], [0.7, 10.66, 9.66], [1.85, 3.28, 0.42], [0.44, 5.08, 1.95], [10.0, 4.64, 3.91], [7.39, 8.53, 5.34], [9.59, 9.27, 9.5]], "Fe": [[1.58, 8.76, 3.96], [4.4, 5.77, 10.62], [10.29, 4.44, 10.83], [10.08, 8.91, 5.21], [6.93, 6.19, 5.78], [1.93, 2.61, 6.33], [8.13, 2.04, 6.57], [9.24, 8.84, 0.86], [5.61, 1.58, 7.25], [0.97, 6.4, 4.04], [7.31, 8.48, 9.58], [0.12, 2.09, 10.23], [1.19, 3.73, 8.64], [8.97, 6.69, 4.54]], "Ni": [[2.41, 2.47, 2.58], [2.97, 9.91, 10.29], [7.33, 1.74, 8.94], [1.53, 0.67, 0.93], [8.61, 4.49, 5.89], [5.76, 5.32, 1.83], [6.55, 6.66, 10.81]], "Zr": [[5.43, 9.68, 3.41], [4.08, 0.96, 1.33], [3.85, 1.47, 4.65], [6.08, 3.5, 5.32], [3.12, 5.16, 2.37], [2.7, 1.52, 9.34], [1.01, 8.07, 9.1], [0.65, 5.33, 6.44], [10.55, 10.58, 2.9], [9.12, 7.31, 7.38], [8.53, 6.21, 1.7], [5.22, 10.48, 9.01], [4.7, 5.76, 7.3], [8.79, 2.27, 3.85], [9.33, 3.7, 8.38], [7.91, 10.29, 7.33], [6.94, 4.18, 10.44]]}}, "density": {"method": "The volume that VASP's r²SCAN gave after the learned potential's quench.", "known_error": "Against 31 measured amorphous metals it was 3% high on average, and its root-mean-square error in a change was 9%.", "g_per_cm3": 8.21}}